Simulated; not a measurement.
{"formula": "KNa2Cl3", "space_group": "P-3m1", "property": "effective masses", "method": {"name": "r²SCAN without spin–orbit coupling or phonons, as the bare bands' conductivity masses, averaged over each edge's carriers at 300 K", "program": "The DFT code and BoltzTraP2 26.3.1", "known_error": "We have no test on bands as narrow as its holes', whose masses depend strongly on the functional, and whose real carriers often hop as small polarons, while in our tests the electrons' masses of 12 semiconductors were 8% off HSE06's."}, "notes": ["A carrier's mass is the harmonic mean over directions.", "The distance to the next band is the least at one k-point, among the states within 0.1 eV of the edge.", "The remaining notes are on the crystal's structure and ground state.", "The gap of a halide in r²SCAN is typically 25 to 35% too narrow, by our tests."], "structure": {"cell": {"a": 4.107, "c": 10.201}, "sites": [["K", "1a", 0, 0, 0], ["Na", "2d", "1/3", "2/3", 0.3457], ["Cl", "1b", 0, 0, 0.5], ["Cl", "2d", "1/3", "2/3", 0.8077]], "relaxed_in": "r²SCAN", "starting_structure": "a calculated one from the Open Quantum Materials Database"}, "values": {"electron_mass_mₑ": 0.43, "electron_masses_by_direction_mₑ": {"in the ab plane": 0.44, "along c": 0.43}, "electron_density_of_states_mass_mₑ": 0.43, "effective_density_of_conduction_states_at_300_K_per_cm3": 7e+18, "conduction_bottom_at": "Γ", "distance_to_the_next_conduction_band_eV": 1.49, "hole_mass_mₑ": 4.4, "hole_masses_by_direction_mₑ": {"in the ab plane": 4.8, "along c": 3.8}, "hole_density_of_states_mass_mₑ": 5.1, "effective_density_of_valence_states_at_300_K_per_cm3": 2.9e+20, "valence_top_at": "Γ", "distance_to_the_next_valence_band_eV": 0.0}, "ground_state": {"method": "r²SCAN", "program": "dft", "energy_above_hull_meV_per_atom": 17, "magnetic_order": "none"}, "run_times": {"this_property": ["r²SCAN single point with band energies, 3 runs (6 atoms, 72 k-points): from 7 s (bands at 119 k-points) to 11 s (bands at 59 k-points) on 4 vCPUs (Intel Xeon), summing to 27 s.", "r²SCAN single point with band energies, 2 runs (6 atoms, 72 k-points, bands at 320 k-points): 5 to 7 s each on 16 vCPUs (Intel Xeon).", "BoltzTraP2, band interpolation and Boltzmann transport (6 atoms, 8 bands, 208 irreducible k-points): 5 s on 4 vCPUs (AMD EPYC).", "Together these used 5.3 vCPU-minutes."]}}